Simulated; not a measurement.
{"formula": "Zn2TeSe", "space_group": "I-42d", "property": "point defect", "of": {"defect": "Se vacancy"}, "method": {"name": "r²SCAN+rVV10 supercell at one k-point, searched from several starting structures in PBEsol, corrected for its size, and set against HSE06's band edges", "program": "VASP 6.6.1, with our DFT code for the band edges and the permittivity, and pydefect 0.10.1 for the correction", "known_error": "Seven anion vacancies' levels were 0.6 eV from measured ones on average; formation energies were 0.5 eV off for Schottky and Frenkel pairs, nearly all in halides, and a like calculation of neutral oxygen vacancies was 0.8 eV off."}, "notes": ["Charges from +2 to −2 were calculated, in a supercell of 48 atoms whose images lie 11.0 Å apart. There, at one mean-value k-point, away from Γ, VASP relaxed 13 defect structures with PBEsol, and then, with r²SCAN+rVV10, the best at each charge that the defect held. A relaxation stops, often at its first step in the second functional, once it is predicted to gain under 4 meV more in the first or 8 meV in the second, and that gain is counted. One that runs out of steps may have up to 50 meV left. The size correction (after Kumagai and Oba) uses a static permittivity of 10.0.", "The remaining notes are on the crystal's structure and ground state.", "The gap in r²SCAN+rVV10 is typically 20 to 30% too narrow, by our tests.", "With spin–orbit coupling a gap in r²SCAN+rVV10 is usually too narrow, so it needn't be nearer the real one than the gap without."], "structure": {"cell": {"a": 5.861, "c": 11.712}, "sites": [["Zn", "8d", 0.274, 0.25, 0.125], ["Te", "4a", 0, 0, 0], ["Se", "4b", 0, 0, 0.5]], "relaxed_in": "r²SCAN+rVV10", "starting_structure": "a calculated one from the Alexandria database"}, "values": {"host_band_gap_eV": 2.28, "stable_charges": [2, 0, -2], "further_charges_may_be_stable": true, "transition_levels": [{"charges": "+2/0", "above_valence_band_eV": 0.9, "below_conduction_band_eV": 1.39}, {"charges": "0/-2", "above_valence_band_eV": 1.7, "below_conduction_band_eV": 0.59}], "formation_energy_with_fermi_level_at_valence_band_top_eV": {"+2": 0.38, "+1": 1.7, "0": 2.17, "-1": 3.91, "-2": 5.56}, "formation_energy_with_fermi_level_in_mid_gap_eV": 2.17, "growth_for_these_energies": {"favours_the_defect": "most", "chemical_potentials_from_elements_at_0_K_eV": {"Se": -1.66}, "in_equilibrium_with": ["the phases into which the crystal would decompose, in its place", "elemental Zn", "solid ZnSe from the Materials Project"]}, "opposite_growth": {"chemical_potentials_from_elements_at_0_K_eV": {"Se": -0.59}, "in_equilibrium_with": ["the phases into which the crystal would decompose, in its place", "elemental Te", "solid ZnSe from the Materials Project", "solid ZnTe from the Materials Project"], "adds_to_formation_energy_eV": 1.07}, "capture_of_a_carrier": {"charge_before": 1, "captures": "hole", "zero_phonon_line_eV": 1.32, "relaxation_energy_eV": 1.05, "mean_phonon_energy_meV": 11, "huang_rhys_factor": 91.2, "classical_barrier_to_nonradiative_capture_eV": 0.02, "emission_peak_if_radiative_eV": null, "emission_width_at_300_K_eV": null}}, "ground_state": {"method": "r²SCAN+rVV10", "program": "our DFT code", "energy_above_hull_meV_per_atom": 14, "magnetic_order": "none"}, "notes_on_the_results": {"notes": ["Aligned by the mean electrostatic potential, HSE06's valence-band top lies 0.28 eV below r²SCAN+rVV10's, and its conduction-band bottom 0.24 eV above r²SCAN+rVV10's, whose gap is 1.77 eV with the supercell's settings. These values leave out spin–orbit coupling, which narrows the ground state's gap by 0.19 eV. Unless it is said below, a deep level stays put while those edges move, so its depth changes by that edge's shift.", "The level (+2/0) takes more than one electron at once (negative U), and there the charge +1 lies 0.43 eV higher. The level (0/−2) takes more than one electron at once, but there the charge −1 lies 0.05 eV higher, so near that a negative U isn't shown.", "At a charge of +2, its 4 nearest Zn (at first 2.46 Å away) move about 0.65 Å outwards. At a charge of 0, its 4 nearest Zn (at first 2.46 Å away) move by up to 0.5 Å outwards and 0.6 Å inwards. At a charge of −2, its 4 nearest Zn (at first 2.46 Å away) move about 0.5 Å inwards.", "These energies put the crystal 14 meV per atom above its competing phases of other formulas, which is within the functional's error, so it is taken as level with them, which narrows the chemical potentials' range or fixes them.", "At a charge of +1 the defect can capture a hole from the valence-band top, which frees 1.32 eV. The atoms then move, by 8.8 amu^½ Å in mass-weighted distance, and give 1.05 eV to phonons, so the emission peaks at 0.28 eV. Of that relaxation, 0.11 eV is the correction for the cell's size, mostly for the ions' polarisation beyond it. The motion and its forces are only those within the cell. By the forces that set off that motion, the phonons' mean energy is 11 meV, and so the Huang–Rhys factor is 91. That makes the band 0.26 eV wide at half its height in the cold, and 0.55 eV at 300 K. The two states' parabolas cross 0.02 eV up, which is the classical barrier to capture without light. Any error in HSE06's gap passes into these energies. This capture is at the level (+2/+1), 1.32 eV above the valence-band top and 0.96 eV below the conduction-band bottom. That isn't among the levels above, since the state at a charge of +1 misses being stable by 0.43 eV where it comes nearest. In that state, with one unpaired electron and 43% of the atoms' spin on two Zn, its 4 nearest Zn (at first 2.46 Å away) move by up to 0.5 Å outwards and 0.1 Å inwards. Stiff modes rule the phonons' mean energy, so the Huang–Rhys factor is a lower bound. By these energies so much of what the capture frees goes to phonons that it would hardly give light, so its peak and width are only for information. In our tests in GaN, this method's emission peaks were 0.15 to 0.9 eV too low.", "The remaining notes are on the crystal's structure and ground state.", "An estimate puts this formula's other structure higher. It rests on a stored DFT result in our DFT code's r²SCAN, shifted by a fit to the scale of our DFT code's r²SCAN+rVV10. Only the shift depends on a structure that a learned potential relaxed."]}, "run_times": {"this_property": ["Our DFT code, r²SCAN single point, 2 runs (8 atoms): 8 s (75 k-points) and 12 s (200 k-points) on 4 vCPUs (AMD EPYC).", "Our DFT code, r²SCAN single point with band energies, 3 runs (8 atoms): from 9 s (75 k-points, bands at 13 k-points) to 35 s (75 k-points, bands at 49 k-points) on 4 vCPUs, summing to 61 s.", "Our DFT code, HSE06 single point with band energies (8 atoms, 75 k-points, bands at 1 k-point): 37 s on 16 vCPUs (AMD EPYC).", "Our DFT code, r²SCAN DFPT Γ-point phonons, permittivity and Born charges with their ground state (8 atoms, 75 k-points, 7×7×7 k-mesh for the density and further k-points of its own for the field's response): 44 s on 16 vCPUs (AMD EPYC).", "pydefect, finite-size charge corrections, 16 runs: 2 to 3 s each on 4 vCPUs, summing to 41 s.", "Its runs, timed or not, include those on the perfect crystal, and any on an element, but not those behind its hull of competing phases."]}}